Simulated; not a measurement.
{"formula": "MnGa2Cl8", "space_group": "Pc", "property": "electric field gradients and quadrupole couplings", "method": {"name": "r²SCAN+U+rVV10 (U = 1.7 eV on Mn)", "program": "dft", "known_error": "In our tests on 74 crystals, none a known magnet or with a U, 83 quadrupole couplings lay typically 10% from the measured ones, but small ones can be far off, and in four salts with nearly degenerate d orbitals Fe's Mössbauer splittings were mostly 1.6 to 3 times too large."}, "notes": ["The gradients are for atoms at rest. Vzz is the tensor's principal value of largest size. A coupling is the size of eQVzz/h, for the isotope's tabulated quadrupole moment Q (Stone, IAEA, INDC(NDS)-0833, 2021). A site's number counts its element's sites in the structure's order.", "The gradients are those of the magnetic state, whose order, uneven filling of the orbitals or slight distortion can give a site a gradient or an asymmetry that the structure's symmetry forbids. Where it makes a site's atoms differ, the largest is given. An NQR line leaves out the hyperfine field of that order, which would split it.", "The remaining notes are on the crystal's structure and ground state.", "In our tests on five chlorides and bromides, the gap in r²SCAN with a U was up to 1.5 eV too narrow.", "r²SCAN+U+rVV10 can choose the wrong magnetic order, or give one to a crystal that really has none."], "caution": "The crystal's structure or ground state is in some doubt; see the notes after the results.", "values": {"sites": {"Mn": {"Vzz_1e21_V_per_m2": -0.91, "asymmetry": 0.14, "isotope": "55Mn", "quadrupole_coupling_size_MHz": 7.26, "highest_NQR_line_MHz": 2.17}, "Ga1": {"Vzz_1e21_V_per_m2": -6.07, "asymmetry": 0.38, "isotope": "69Ga", "quadrupole_coupling_size_MHz": 25.1, "highest_NQR_line_MHz": 12.9}, "Ga2": {"Vzz_1e21_V_per_m2": -5.97, "asymmetry": 0.32, "isotope": "69Ga", "quadrupole_coupling_size_MHz": 24.7, "highest_NQR_line_MHz": 12.6}, "Cl1": {"Vzz_1e21_V_per_m2": 14.3, "asymmetry": 0.72, "Vzz_axis": "towards a neighbouring Ga", "isotope": "35Cl", "quadrupole_coupling_size_MHz": 28.3, "highest_NQR_line_MHz": 15.3}, "Cl2": {"Vzz_1e21_V_per_m2": 13.7, "asymmetry": 0.72, "Vzz_axis": "towards a neighbouring Ga", "isotope": "35Cl", "quadrupole_coupling_size_MHz": 27.1, "highest_NQR_line_MHz": 14.7}, "Cl3": {"Vzz_1e21_V_per_m2": 16.7, "asymmetry": 0.49, "Vzz_axis": "towards a neighbouring Ga", "isotope": "35Cl", "quadrupole_coupling_size_MHz": 33.1, "highest_NQR_line_MHz": 17.2}, "Cl4": {"Vzz_1e21_V_per_m2": 21.2, "asymmetry": 0.03, "Vzz_axis": "towards a neighbouring Ga", "isotope": "35Cl", "quadrupole_coupling_size_MHz": 41.9, "highest_NQR_line_MHz": 20.9}, "Cl5": {"Vzz_1e21_V_per_m2": 21.1, "asymmetry": 0.02, "Vzz_axis": "towards a neighbouring Ga", "isotope": "35Cl", "quadrupole_coupling_size_MHz": 41.7, "highest_NQR_line_MHz": 20.8}, "Cl6": {"Vzz_1e21_V_per_m2": 14.6, "asymmetry": 0.71, "Vzz_axis": "towards a neighbouring Ga", "isotope": "35Cl", "quadrupole_coupling_size_MHz": 28.9, "highest_NQR_line_MHz": 15.6}, "Cl7": {"Vzz_1e21_V_per_m2": 13.7, "asymmetry": 0.79, "Vzz_axis": "towards a neighbouring Ga", "isotope": "35Cl", "quadrupole_coupling_size_MHz": 27.1, "highest_NQR_line_MHz": 14.9}, "Cl8": {"Vzz_1e21_V_per_m2": 16.2, "asymmetry": 0.44, "Vzz_axis": "towards a neighbouring Ga", "isotope": "35Cl", "quadrupole_coupling_size_MHz": 32.0, "highest_NQR_line_MHz": 16.5}}}, "structure": {"cell": {"a": 6.975, "b": 6.385, "c": 12.627, "beta": 92.87}, "sites": [["Mn", "2a", 0, 0.2492, 0], ["Ga", "2a", 0.1618, 0.0712, 0.2382], ["Ga", "2a", 0.5633, 0.4327, 0.0415], ["Cl", "2a", 0.0539, 0.3871, 0.1921], ["Cl", "2a", 0.1664, 0.0707, 0.577], ["Cl", "2a", 0.2967, 0.4327, 0.9383], ["Cl", "2a", 0.4299, 0.0724, 0.3241], ["Cl", "2a", 0.5391, 0.4073, 0.6871], ["Cl", "2a", 0.6729, 0.1084, 0.0588], ["Cl", "2a", 0.7957, 0.4332, 0.4475], ["Cl", "2a", 0.9282, 0.0874, 0.8188]], "relaxed_in": "r²SCAN+U+rVV10 (U = 1.7 eV on Mn)", "starting_structure": "a calculated one from the Materials Cloud three-dimensional crystals database, as copied in the data set Massive Atomic Diversity"}, "ground_state": {"method": "r²SCAN+U+rVV10", "program": "dft", "energy_above_hull_meV_per_atom": 0, "magnetic_order": "ferromagnetic", "kind_of_order_is_decided_in_this_method": false}, "notes_on_the_results": {"notes": ["By Löwdin's projections, Cl3's p orbital along the axis of Vzz holds 1.64 electrons, and the two across it 1.90 each on average; Cl4's p orbital along the axis of Vzz holds 1.58 electrons, and the two across it 1.91 each on average; Cl5's p orbital along the axis of Vzz holds 1.58 electrons, and the two across it 1.91 each on average. These counts move charge from anions to cations, so they compare only between sites with like neighbours, and to about 0.03 electron. In our tests such counts followed large changes of a gradient, but not always those of about 10%.", "The remaining notes are on the crystal's structure and ground state.", "The magnetic order is undecided, since the lowest states are too close to rank with confidence."]}, "run_times": {"this_property": ["r²SCAN+U+rVV10 single point with electric field gradients (22 atoms, 96 k-points, spin-polarised): 85 s on 16 vCPUs (AMD EPYC).", "r²SCAN+U+rVV10 single point (22 atoms, 96 k-points, spin-polarised): 93 s on 16 vCPUs (AMD EPYC).", "Together these used 47 vCPU-minutes."]}}